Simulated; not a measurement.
{"formula": "LiPd7", "space_group": "Fm-3m", "property": "relaxed structure and formation energy", "method": {"name": "r²SCAN", "program": "dft", "known_error": "On alloys and other crystals with few anions or none in our tests, it missed measured formation enthalpies by 0.05 eV per atom and volumes by 1.5% on average. Its competing phases and elements may have used one too. Put on one zero, their energies agreed within 0.13 meV per atom in nine of ten, but about one magnetic run in fifty ended in another state."}, "notes": ["A learned potential took the relaxation's first steps, and DFT finished it. No distortion of lower symmetry was looked for, except any that an order of spins or orbitals brings, so the crystal may be unstable against one.", "The hull is built from a list of measured and predicted phases of these elements, in the same method. Most of those were relaxed by a learned potential and then loosely by DFT, which in a few left the potential's cell as it was.", "In our tests the cohesive energies of 22 transition metals missed by 0.4 eV per atom on average, and a compound carries its elements' errors in proportion.", "The states at the Fermi level are averaged over about 0.1 eV.", "A label such as Pd1 counts that element's sites, in the structure's order.", "The formation energy is relative to bcc Li and fcc Pd (ferromagnetic in r²SCAN, unlike the real metal; the moments lower it by about 10 meV per atom).", "Our list of phases has no other structure of this formula, so none was compared."], "caution": "Some of these results are doubtful; see the notes after them.", "structure": {"cell": {"a": 7.756}, "sites": [["Li", "4a", 0, 0, 0], ["Pd", "4b", 0.5, 0.5, 0.5], ["Pd", "24d", 0, 0.25, 0.25]], "relaxed_in": "r²SCAN", "before_relaxation": {"source": "a calculated one from the Materials Project", "space_group": "Fm-3m", "cell": {"a": 7.771}, "sites": [["Li", "4a", 0, 0, 0], ["Pd", "4b", 0.5, 0.5, 0.5], ["Pd", "24d", 0, 0.25, 0.25]]}}, "values": {"formation_energy_eV_per_atom": -0.162, "energy_above_hull_meV_per_atom": 0, "cohesive_energy_eV_per_atom": 3.95, "band_gap_eV": 0.0, "states_at_fermi_level_per_eV_per_atom": 1.12, "unenhanced_sommerfeld_coefficient_mJ_per_K2_per_mol_of_atoms": 2.63, "density_g_per_cm3": 10.7, "volume_Å3_per_atom": 14.58, "magnetic_order": "ferromagnetic", "kind_of_order_is_decided_in_this_method": false, "net_moment_μB_per_formula_unit": 1.58, "dimensions_of_bonding": 3, "is_polar": false, "nearest_neighbours_Å": {"Li–Pd": 2.74, "Pd–Pd": 2.74}, "neighbours": {"Li": "12 Pd at 2.74 Å [cuboctahedron]", "Pd1": "12 Pd at 2.74 Å [cuboctahedron]", "Pd2": "2 Li at 2.74 Å and 10 Pd at 2.74 Å [cuboctahedron]"}, "lowest_mixture_of_other_formulas": [{"formula": "LiPd3", "space_group": "Cmmm", "share_of_atoms": 0.5, "formation_energy_eV_per_atom": -0.288, "structure_is_from": "Alexandria"}, {"formula": "Pd", "share_of_atoms": 0.5}], "energy_above_that_mixture_meV_per_atom": -18}, "notes_on_the_results": {"notes": ["The relaxed crystal is itself among the listed phases, one from the Materials Project, and the Materials Project or the COD lists a sample in its space group.", "The magnetic order is undecided, since the lowest states are too close to rank with confidence. DFT often gives a metal weak moments that the real one lacks, so this one's may not be real."]}, "run_times": {"relaxation_and_ground_state": ["r²SCAN single point, 10 runs (8 atoms): from 3 s (7×7×7 k-mesh, light settings) to 18 s (9×9×9 k-mesh, spin-polarised) on 4 vCPUs, summing to 90 s.", "r²SCAN single point (16 atoms, 216 k-points, spin-polarised, light settings): 11 s on 16 vCPUs (AMD EPYC).", "r²SCAN relaxation (8 atoms, 7×7×7 k-mesh, 5 steps): 7 s on 4 vCPUs (Intel Xeon 6975P-C).", "r²SCAN single point, 9 runs (8 atoms, 7×7×7 k-mesh, spin-polarised, light settings): 23 to 54 s each on 4 vCPUs, summing to 4.7 min.", "r²SCAN single point with band energies (8 atoms, 9×9×9 k-mesh, bands at 72 k-points, spin-polarised): 14 s on 4 vCPUs (Intel Xeon 6975P-C).", "Together these used 29 vCPU-minutes."]}}